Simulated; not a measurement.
{"material": "amorphous Hf₀.₇Ca₀.₃O₁.₇ on 4H-SiC", "family": "amorphous insulators on GaN and silicon carbide", "design": {"channel": "4H-SiC", "host": "Hf", "guest": "Ca", "share": 0.3, "nitrogen": 0}, "what": "one periodic stack of amorphous Hf₀.₇Ca₀.₃O₁.₇ and 4H-SiC(0001), with two interfaces", "formula": "Ca11Hf25C120H24O73Si120", "method": "Quenched from the melt with the learned potential PET-MAD, and partly relaxed in r²SCAN with the channel's inner planes held. The barriers use this stack's line-up, HSE06 edges for the channel, and dielectric-dependent PBE0 edges for the vibrating glass. The channel is two mirrored halves, whose backs are capped with hydrogen and face each other across a gap.", "check_against_measurements": {"summary": "Barriers for holes were compared with 18 photoemission values from three groups, mostly of simple oxides on GaN. A change of insulator within one group's values was 0.63 eV off, against 1.03 eV for predicting no change, but among the metal oxides alone it was hardly better than predicting no change. Barriers for electrons failed the same check (1.6 eV off, no better than no change), and oxynitrides, the interface's own dipole and the other properties are unchecked.", "properties": {"barrier for holes": {"bar": "missed, with an error in a change of 0.63 eV, where 0.5 was allowed and predicting no change gives 1.03", "least_change_taken_as_resolved": "0.65 eV"}}, "failed": {"barrier for electrons": "an error in a change of 1.63 eV, against a bar of 0.50 and 1.60 for predicting no change"}}, "known_limit": "Against 12 measured cases on GaN and SiC, ten of this method's conduction edges were within about 0.8 eV, as often high as low. MgO's was about 3 eV too low, and that of an oxide of Al and Ti 1.5 eV too high. So a change in the barrier for electrons between insulators was no better than predicting none.", "caveats": ["By our own rule, a cell is partly crystallised if its cations' strongest Bragg peak is over half a perfect crystal's. Glassy ones have 0.15 to 0.4 of it, and some lie between.", "The hybrid's gaps of these glasses can miss those of real films by about 2 eV either way. Silica's is 9.9 eV against a measured 8.9 (Afanas'ev and Stesmans, 2000), and MgO's barriers on GaN are 2.3 eV for holes and 0.1 for electrons, against a measured 1.2 and 2.8 (Supardan and colleagues, 2019)."], "against_photoemission": "This very pair wasn't compared. In the check's HfO₂ on 4H-SiC, the insulator's conduction edge over the channel's valence edge is 0.23 eV above one group's measured value, and the barrier for holes is 0.57 eV above one group's measured value. This design may miss by another amount.", "quench_ps": 13.8, "partly_crystallised": false, "strongest_bragg_peak_of_the_cations": 0.304, "barriers_ev": {"electrons": 0.935, "holes": 2.243}, "r2scan_gap_at_one_k_point_ev": 2.64, "largest_force_left_ev_angstrom": 0.327, "structure_from_learned_potential": {"lattice_angstrom": [[9.228, 5.328, 0.0], [-9.228, 5.328, 0.0], [0.0, 0.0, 47.305]], "sites_fractional": [["Si", 0.9988, 0.5071, 0.5802], ["Si", 0.1733, 0.8447, 0.5805], ["Si", 0.9987, 0.0023, 0.5792], ["Si", 0.1624, 0.3329, 0.5795], ["Si", 0.329, 0.6662, 0.58], ["Si", 0.3333, 0.1728, 0.5776], ["Si", 0.4935, 0.5014, 0.5768], ["Si", 0.6617, 0.8415, 0.5825], ["Si", 0.4999, 0.0062, 0.5798], ["Si", 0.6688, 0.3363, 0.5782], ["Si", 0.8266, 0.6671, 0.5805], ["Si", 0.8315, 0.1717, 0.5814], ["C", 0.1657, 0.6726, 0.5671], ["C", 0.3353, 0.0061, 0.5654], ["C", 0.1642, 0.1689, 0.5654], ["C", 0.3271, 0.4997, 0.5651], ["C", 0.4961, 0.836, 0.5671], ["C", 0.5024, 0.3381, 0.5651], ["C", 0.6633, 0.673, 0.5673], ["C", 0.8307, 0.0041, 0.5675], ["C", 0.6673, 0.1694, 0.5661], ["C", 0.8328, 0.5047, 0.5659], ["C", 0.9985, 0.8336, 0.5676], ["C", 0.9973, 0.3373, 0.5673], ["Si", 0.1664, 0.6679, 0.5267], ["Si", 0.3336, 0.0004, 0.5259], ["Si", 0.166, 0.1671, 0.5259], ["Si", 0.3318, 0.4998, 0.5257], ["Si", 0.4994, 0.8337, 0.5268], ["Si", 0.5007, 0.334, 0.5256], ["Si", 0.6665, 0.6688, 0.5266], ["Si", 0.8323, 0.0008, 0.5269], ["Si", 0.6671, 0.1668, 0.5262], ["Si", 0.8335, 0.5011, 0.5261], ["Si", 0.9997, 0.8328, 0.5268], ["Si", 0.9991, 0.3337, 0.5267], ["C", 0.1667, 0.5, 0.5129], ["C", 0.3333, 0.8333, 0.5129], ["C", 0.1667, 1.0, 0.5129], ["C", 0.3333, 0.3333, 0.5129], ["C", 0.5, 0.6667, 0.5129], ["C", 0.5, 0.1667, 0.5129], ["C", 0.6667, 0.5, 0.5129], ["C", 0.8333, 0.8333, 0.5129], ["C", 0.6667, 1.0, 0.5129], ["C", 0.8333, 0.3333, 0.5129], ["C", 0.0, 0.6667, 0.5129], ["C", 0.0, 0.1667, 0.5129], ["Si", 0.1667, 0.5, 0.4729], ["Si", 0.3333, 0.8333, 0.4729], ["Si", 0.1667, 1.0, 0.4729], ["Si", 0.3333, 0.3333, 0.4729], ["Si", 0.5, 0.6667, 0.4729], ["Si", 0.5, 0.1667, 0.4729], ["Si", 0.6667, 0.5, 0.4729], ["Si", 0.8333, 0.8333, 0.4729], ["Si", 0.6667, 1.0, 0.4729], ["Si", 0.8333, 0.3333, 0.4729], ["Si", 0.0, 0.6667, 0.4729], ["Si", 0.0, 0.1667, 0.4729], ["C", 0.1667, 0.6667, 0.4595], ["C", 0.3333, 0.0, 0.4595], ["C", 0.1667, 0.1667, 0.4595], ["C", 0.3333, 0.5, 0.4595], ["C", 0.5, 0.8333, 0.4595], ["C", 0.5, 0.3333, 0.4595], ["C", 0.6667, 0.6667, 0.4595], ["C", 0.8333, 0.0, 0.4595], ["C", 0.6667, 0.1667, 0.4595], ["C", 0.8333, 0.5, 0.4595], ["C", 0.0, 0.8333, 0.4595], ["C", 0.0, 0.3333, 0.4595], ["Si", 0.1667, 0.6667, 0.4196], ["Si", 0.3333, 0.0, 0.4196], ["Si", 0.1667, 0.1667, 0.4196], ["Si", 0.3333, 0.5, 0.4196], ["Si", 0.5, 0.8333, 0.4196], ["Si", 0.5, 0.3333, 0.4196], ["Si", 0.6667, 0.6667, 0.4196], ["Si", 0.8333, 0.0, 0.4196], ["Si", 0.6667, 0.1667, 0.4196], ["Si", 0.8333, 0.5, 0.4196], ["Si", 0.0, 0.8333, 0.4196], ["Si", 0.0, 0.3333, 0.4196], ["C", 1.0, 0.5, 0.4064], ["C", 0.1667, 0.8333, 0.4064], ["C", 0.0, 0.0, 0.4064], ["C", 0.1667, 0.3333, 0.4064], ["C", 0.3333, 0.6667, 0.4064], ["C", 0.3333, 0.1667, 0.4064], ["C", 0.5, 0.5, 0.4064], ["C", 0.6667, 0.8333, 0.4064], ["C", 0.5, 1.0, 0.4064], ["C", 0.6667, 0.3333, 0.4064], ["C", 0.8333, 0.6667, 0.4064], ["C", 0.8333, 0.1667, 0.4064], ["Si", 1.0, 0.5, 0.3664], ["Si", 0.1667, 0.8333, 0.3664], ["Si", 0.0, 0.0, 0.3664], ["Si", 0.1667, 0.3333, 0.3664], ["Si", 0.3333, 0.6667, 0.3664], ["Si", 0.3333, 0.1667, 0.3664], ["Si", 0.5, 0.5, 0.3664], ["Si", 0.6667, 0.8333, 0.3664], ["Si", 0.5, 1.0, 0.3664], ["Si", 0.6667, 0.3333, 0.3664], ["Si", 0.8333, 0.6667, 0.3664], ["Si", 0.8333, 0.1667, 0.3664], ["C", 0.1667, 0.6667, 0.3531], ["C", 0.3333, 0.0, 0.3531], ["C", 0.1667, 0.1667, 0.3531], ["C", 0.3333, 0.5, 0.3531], ["C", 0.5, 0.8333, 0.3531], ["C", 0.5, 0.3333, 0.3531], ["C", 0.6667, 0.6667, 0.3531], ["C", 0.8333, 0.0, 0.3531], ["C", 0.6667, 0.1667, 0.3531], ["C", 0.8333, 0.5, 0.3531], ["C", 0.0, 0.8333, 0.3531], ["C", 0.0, 0.3333, 0.3531], ["H", 0.1667, 0.6667, 0.3305], ["H", 0.3333, 0.0, 0.3305], ["H", 0.1667, 0.1667, 0.3305], ["H", 0.3333, 0.5, 0.3305], ["H", 0.5, 0.8333, 0.3305], ["H", 0.5, 0.3333, 0.3305], ["H", 0.6667, 0.6667, 0.3305], ["H", 0.8333, 0.0, 0.3305], ["H", 0.6667, 0.1667, 0.3305], ["H", 0.8333, 0.5, 0.3305], ["H", 0.0, 0.8333, 0.3305], ["H", 0.0, 0.3333, 0.3305], ["Si", 0.0007, 0.5026, 0.001], ["Si", 0.1695, 0.8363, 0.0005], ["Si", 0.0043, 0.0048, 0.9984], ["Si", 0.1673, 0.3406, 0.9973], ["Si", 0.3327, 0.6689, 0.0001], ["Si", 0.3327, 0.1711, 0.9996], ["Si", 0.5025, 0.5025, 0.0], ["Si", 0.6652, 0.8344, 0.0007], ["Si", 0.5039, 0.0056, 0.0006], ["Si", 0.6675, 0.3361, 0.0011], ["Si", 0.8378, 0.6735, 0.0001], ["Si", 0.8369, 0.1705, 0.0006], ["C", 0.1684, 0.6694, 0.0138], ["C", 0.3357, 0.0045, 0.0128], ["C", 0.1665, 0.1721, 0.0122], ["C", 0.3358, 0.5036, 0.0123], ["C", 0.4995, 0.8357, 0.0134], ["C", 0.5006, 0.3361, 0.0135], ["C", 0.6687, 0.6692, 0.0132], ["C", 0.8349, 0.0007, 0.0123], ["C", 0.6692, 0.1702, 0.014], ["C", 0.834, 0.5046, 0.0131], ["C", 0.003, 0.8382, 0.0132], ["C", 0.0022, 0.3367, 0.0136], ["Si", 0.1671, 0.6671, 0.0534], ["Si", 0.3337, 0.0009, 0.053], ["Si", 0.1662, 0.1677, 0.0525], ["Si", 0.3334, 0.5002, 0.0527], ["Si", 0.4996, 0.8335, 0.0533], ["Si", 0.4997, 0.3337, 0.0533], ["Si", 0.667, 0.6669, 0.0532], ["Si", 0.8341, 0.0001, 0.0528], ["Si", 0.6671, 0.1673, 0.0535], ["Si", 0.8334, 0.5009, 0.0532], ["Si", 0.0005, 0.8344, 0.0531], ["Si", 0.0008, 0.3338, 0.0531], ["C", 0.1667, 0.5, 0.0664], ["C", 0.3333, 0.8333, 0.0664], ["C", 0.1667, 1.0, 0.0664], ["C", 0.3333, 0.3333, 0.0664], ["C", 0.5, 0.6667, 0.0664], ["C", 0.5, 0.1667, 0.0664], ["C", 0.6667, 0.5, 0.0664], ["C", 0.8333, 0.8333, 0.0664], ["C", 0.6667, 1.0, 0.0664], ["C", 0.8333, 0.3333, 0.0664], ["C", 0.0, 0.6667, 0.0664], ["C", 0.0, 0.1667, 0.0664], ["Si", 0.1667, 0.5, 0.1065], ["Si", 0.3333, 0.8333, 0.1065], ["Si", 0.1667, 1.0, 0.1065], ["Si", 0.3333, 0.3333, 0.1065], ["Si", 0.5, 0.6667, 0.1065], ["Si", 0.5, 0.1667, 0.1065], ["Si", 0.6667, 0.5, 0.1065], ["Si", 0.8333, 0.8333, 0.1065], ["Si", 0.6667, 1.0, 0.1065], ["Si", 0.8333, 0.3333, 0.1065], ["Si", 0.0, 0.6667, 0.1065], ["Si", 0.0, 0.1667, 0.1065], ["C", 0.1667, 0.6667, 0.1198], ["C", 0.3333, 0.0, 0.1198], ["C", 0.1667, 0.1667, 0.1198], ["C", 0.3333, 0.5, 0.1198], ["C", 0.5, 0.8333, 0.1198], ["C", 0.5, 0.3333, 0.1198], ["C", 0.6667, 0.6667, 0.1198], ["C", 0.8333, 0.0, 0.1198], ["C", 0.6667, 0.1667, 0.1198], ["C", 0.8333, 0.5, 0.1198], ["C", 0.0, 0.8333, 0.1198], ["C", 0.0, 0.3333, 0.1198], ["Si", 0.1667, 0.6667, 0.1597], ["Si", 0.3333, 0.0, 0.1597], ["Si", 0.1667, 0.1667, 0.1597], ["Si", 0.3333, 0.5, 0.1597], ["Si", 0.5, 0.8333, 0.1597], ["Si", 0.5, 0.3333, 0.1597], ["Si", 0.6667, 0.6667, 0.1597], ["Si", 0.8333, 0.0, 0.1597], ["Si", 0.6667, 0.1667, 0.1597], ["Si", 0.8333, 0.5, 0.1597], ["Si", 0.0, 0.8333, 0.1597], ["Si", 0.0, 0.3333, 0.1597], ["C", 1.0, 0.5, 0.1729], ["C", 0.1667, 0.8333, 0.1729], ["C", 0.0, 0.0, 0.1729], ["C", 0.1667, 0.3333, 0.1729], ["C", 0.3333, 0.6667, 0.1729], ["C", 0.3333, 0.1667, 0.1729], ["C", 0.5, 0.5, 0.1729], ["C", 0.6667, 0.8333, 0.1729], ["C", 0.5, 1.0, 0.1729], ["C", 0.6667, 0.3333, 0.1729], ["C", 0.8333, 0.6667, 0.1729], ["C", 0.8333, 0.1667, 0.1729], ["Si", 1.0, 0.5, 0.2129], ["Si", 0.1667, 0.8333, 0.2129], ["Si", 0.0, 0.0, 0.2129], ["Si", 0.1667, 0.3333, 0.2129], ["Si", 0.3333, 0.6667, 0.2129], ["Si", 0.3333, 0.1667, 0.2129], ["Si", 0.5, 0.5, 0.2129], ["Si", 0.6667, 0.8333, 0.2129], ["Si", 0.5, 1.0, 0.2129], ["Si", 0.6667, 0.3333, 0.2129], ["Si", 0.8333, 0.6667, 0.2129], ["Si", 0.8333, 0.1667, 0.2129], ["C", 0.1667, 0.6667, 0.2262], ["C", 0.3333, 0.0, 0.2262], ["C", 0.1667, 0.1667, 0.2262], ["C", 0.3333, 0.5, 0.2262], ["C", 0.5, 0.8333, 0.2262], ["C", 0.5, 0.3333, 0.2262], ["C", 0.6667, 0.6667, 0.2262], ["C", 0.8333, 0.0, 0.2262], ["C", 0.6667, 0.1667, 0.2262], ["C", 0.8333, 0.5, 0.2262], ["C", 0.0, 0.8333, 0.2262], ["C", 0.0, 0.3333, 0.2262], ["H", 0.1667, 0.6667, 0.2489], ["H", 0.3333, 0.0, 0.2489], ["H", 0.1667, 0.1667, 0.2489], ["H", 0.3333, 0.5, 0.2489], ["H", 0.5, 0.8333, 0.2489], ["H", 0.5, 0.3333, 0.2489], ["H", 0.6667, 0.6667, 0.2489], ["H", 0.8333, 0.0, 0.2489], ["H", 0.6667, 0.1667, 0.2489], ["H", 0.8333, 0.5, 0.2489], ["H", 0.0, 0.8333, 0.2489], ["H", 0.0, 0.3333, 0.2489], ["O", 0.0047, 0.5084, 0.967], ["Hf", 0.6255, 0.4695, 0.6367], ["O", 0.5184, 0.505, 0.9647], ["O", 0.5438, 0.1916, 0.9188], ["O", 0.7889, 0.3866, 0.7211], ["O", 0.4706, 0.6334, 0.7605], ["O", 0.3286, 0.6757, 0.9644], ["Hf", 0.6792, 0.0758, 0.7729], ["Ca", 0.6703, 0.6045, 0.7582], ["O", 0.6813, 0.3438, 0.6132], ["Hf", 0.2276, 0.8434, 0.8871], ["Hf", 0.1778, 0.5981, 0.7001], ["Hf", 0.8831, 0.473, 0.7599], ["O", 0.0153, 0.0023, 0.9632], ["O", 0.6636, 0.0205, 0.9182], ["O", 0.7189, 0.0431, 0.7319], ["O", 0.3366, 0.7991, 0.8152], ["O", 0.6036, 0.8624, 0.6836], ["O", 0.7876, 0.4912, 0.6635], ["O", 0.4953, 0.278, 0.6589], ["O", 0.6507, 0.503, 0.9159], ["Ca", 0.0206, 0.7124, 0.642], ["O", 0.231, 0.5706, 0.7874], ["Hf", 0.8082, 0.9633, 0.7045], ["O", 0.3348, 0.1834, 0.9653], ["O", 0.1686, 0.359, 0.9634], ["O", 0.9906, 0.5112, 0.6152], ["Hf", 0.4802, 0.3187, 0.9371], ["Hf", 0.3474, 0.055, 0.6416], ["O", 0.323, 0.7377, 0.7319], ["Hf", 0.861, 0.355, 0.6445], ["O", 0.8477, 0.2708, 0.7775], ["O", 0.5067, 0.0231, 0.6145], ["O", 0.836, 0.1731, 0.9665], ["O", 0.6782, 0.4052, 0.7767], ["O", 0.2209, 0.3201, 0.6651], ["O", 0.0494, 0.6841, 0.9168], ["Hf", 0.6751, 0.6683, 0.9382], ["Hf", 0.516, 0.6358, 0.6977], ["Ca", 0.4544, 0.2186, 0.7647], ["Ca", 0.5061, 0.2235, 0.8761], ["O", 0.1981, 0.871, 0.6152], ["O", 0.6529, 0.8642, 0.6168], ["O", 0.45, 0.171, 0.7178], ["O", 0.7173, 0.1994, 0.6716], ["O", 0.3568, 0.2896, 0.9055], ["O", 0.1649, 0.9673, 0.9068], ["O", 0.1739, 0.042, 0.6625], ["Hf", 0.3265, 0.4998, 0.6407], ["O", 0.0196, 0.4251, 0.6728], ["O", 0.1314, 0.4372, 0.9052], ["Hf", 0.3995, 0.7703, 0.7732], ["O", 0.662, 0.3296, 0.9663], ["O", 0.1654, 0.8338, 0.9661], ["O", 0.8645, 0.0501, 0.6639], ["Hf", 0.5229, 0.9433, 0.8339], ["O", 0.5187, 0.0072, 0.9658], ["Ca", 0.9139, 0.2722, 0.7101], ["Hf", 0.1408, 0.5712, 0.9353], ["O", 0.4082, 0.9814, 0.8647], ["O", 0.8052, 0.6477, 0.6154], ["O", 0.7332, 0.7597, 0.7157], ["O", 0.6635, 0.9182, 0.8578], ["Hf", 0.9518, 0.3294, 0.8806], ["O", 0.8255, 0.1827, 0.6171], ["O", 0.1035, 0.7056, 0.858], ["Hf", 0.6121, 0.3185, 0.6959], ["O", 0.5873, 0.4839, 0.7103], ["O", 0.8716, 0.3757, 0.9165], ["O", 0.3184, 0.6421, 0.6139], ["O", 0.0741, 0.4645, 0.736], ["O", 0.5772, 0.7488, 0.9133], ["Hf", 0.6357, 0.9924, 0.6472], ["O", 0.4763, 0.488, 0.6116], ["O", 0.2911, 0.2949, 0.7593], ["O", 0.8436, 0.6931, 0.9646], ["Ca", 0.7898, 0.3498, 0.8188], ["O", 0.1591, 0.326, 0.6146], ["Hf", 0.7556, 0.936, 0.894], ["O", 0.6046, 0.1257, 0.8137], ["Ca", 0.8686, 0.6471, 0.7044], ["O", 0.5343, 0.5683, 0.6604], ["O", 0.0037, 0.0072, 0.6133], ["O", 0.8503, 0.8187, 0.9129], ["Ca", 0.8474, 0.5557, 0.8911], ["O", 0.4478, 0.9771, 0.6652], ["Hf", 0.1328, 0.6051, 0.8228], ["Hf", 0.7216, 0.2168, 0.9392], ["O", 0.9673, 0.5638, 0.8005], ["O", 0.7676, 0.3439, 0.8659], ["Ca", 0.2542, 0.2257, 0.7063], ["O", 0.6437, 0.8158, 0.9658], ["O", 0.338, 0.1811, 0.6116], ["O", 0.3198, 0.7676, 0.9143], ["O", 0.3374, 0.634, 0.6728], ["Ca", 0.1392, 0.2252, 0.9251], ["Hf", 0.0352, 0.8547, 0.9386], ["Hf", 0.4947, 0.8451, 0.9396], ["O", 0.4708, 0.9954, 0.7623], ["Ca", 0.4672, 0.9599, 0.7117], ["O", 0.3205, 0.4806, 0.7141], ["Hf", 0.263, 0.4587, 0.7543], ["Hf", 0.0679, 0.138, 0.646], ["O", 0.0908, 0.7109, 0.6877], ["O", 0.0391, 0.4156, 0.843], ["O", 0.6026, 0.8883, 0.7944], ["O", 0.9312, 0.1378, 0.8907], ["O", 0.8967, 0.6548, 0.7492], ["O", 0.0081, 0.1112, 0.7139]]}, "structure_after_r2scan": {"lattice_angstrom": [[9.228, 5.328, 0.0], [-9.228, 5.328, 0.0], [0.0, 0.0, 47.305]], "sites_fractional": [["Si", 0.999, 0.5018, 0.5797], ["Si", 0.173, 0.8386, 0.5801], ["Si", 0.9987, 0.9975, 0.5788], ["Si", 0.1623, 0.3279, 0.5793], ["Si", 0.3299, 0.6609, 0.5803], ["Si", 0.3324, 0.1671, 0.5777], ["Si", 0.4946, 0.4963, 0.5769], ["Si", 0.6623, 0.8356, 0.5817], ["Si", 0.5003, 0.0012, 0.5793], ["Si", 0.6687, 0.331, 0.5777], ["Si", 0.8272, 0.6621, 0.5805], ["Si", 0.8315, 0.1657, 0.5803], ["C", 0.1665, 0.6675, 0.5671], ["C", 0.3352, 0.0016, 0.5654], ["C", 0.1643, 0.1646, 0.5653], ["C", 0.3284, 0.4955, 0.5654], ["C", 0.4961, 0.8312, 0.567], ["C", 0.5017, 0.3329, 0.5652], ["C", 0.6638, 0.6681, 0.5673], ["C", 0.8311, 0.9992, 0.567], ["C", 0.6672, 0.1648, 0.5657], ["C", 0.833, 0.5003, 0.5658], ["C", 0.9985, 0.8292, 0.5674], ["C", 0.9977, 0.3331, 0.567], ["Si", 0.1667, 0.667, 0.5267], ["Si", 0.3336, 0.9998, 0.5259], ["Si", 0.1661, 0.1665, 0.5259], ["Si", 0.332, 0.4991, 0.5259], ["Si", 0.4991, 0.8327, 0.5267], ["Si", 0.5005, 0.333, 0.5256], ["Si", 0.6666, 0.6678, 0.5266], ["Si", 0.8324, 0.9999, 0.5267], ["Si", 0.6669, 0.1661, 0.526], ["Si", 0.8336, 0.5005, 0.5261], ["Si", 0.9996, 0.8319, 0.5268], ["Si", 0.9993, 0.3331, 0.5265], ["C", 0.1667, 0.5, 0.5129], ["C", 0.3333, 0.8333, 0.5129], ["C", 0.1667, 1.0, 0.5129], ["C", 0.3333, 0.3333, 0.5129], ["C", 0.5, 0.6667, 0.5129], ["C", 0.5, 0.1667, 0.5129], ["C", 0.6667, 0.5, 0.5129], ["C", 0.8333, 0.8333, 0.5129], ["C", 0.6667, 1.0, 0.5129], ["C", 0.8333, 0.3333, 0.5129], ["C", 0.0, 0.6667, 0.5129], ["C", 0.0, 0.1667, 0.5129], ["Si", 0.1667, 0.5, 0.4729], ["Si", 0.3333, 0.8333, 0.4729], ["Si", 0.1667, 1.0, 0.4729], ["Si", 0.3333, 0.3333, 0.4729], ["Si", 0.5, 0.6667, 0.4729], ["Si", 0.5, 0.1667, 0.4729], ["Si", 0.6667, 0.5, 0.4729], ["Si", 0.8333, 0.8333, 0.4729], ["Si", 0.6667, 1.0, 0.4729], ["Si", 0.8333, 0.3333, 0.4729], ["Si", 0.0, 0.6667, 0.4729], ["Si", 0.0, 0.1667, 0.4729], ["C", 0.1667, 0.6667, 0.4595], ["C", 0.3333, 0.0, 0.4595], ["C", 0.1667, 0.1667, 0.4595], ["C", 0.3333, 0.5, 0.4595], ["C", 0.5, 0.8333, 0.4595], ["C", 0.5, 0.3333, 0.4595], ["C", 0.6667, 0.6667, 0.4595], ["C", 0.8333, 0.0, 0.4595], ["C", 0.6667, 0.1667, 0.4595], ["C", 0.8333, 0.5, 0.4595], ["C", 0.0, 0.8333, 0.4595], ["C", 0.0, 0.3333, 0.4595], ["Si", 0.1667, 0.6667, 0.4196], ["Si", 0.3333, 0.0, 0.4196], ["Si", 0.1667, 0.1667, 0.4196], ["Si", 0.3333, 0.5, 0.4196], ["Si", 0.5, 0.8333, 0.4196], ["Si", 0.5, 0.3333, 0.4196], ["Si", 0.6667, 0.6667, 0.4196], ["Si", 0.8333, 0.0, 0.4196], ["Si", 0.6667, 0.1667, 0.4196], ["Si", 0.8333, 0.5, 0.4196], ["Si", 0.0, 0.8333, 0.4196], ["Si", 0.0, 0.3333, 0.4196], ["C", 1.0, 0.5, 0.4064], ["C", 0.1667, 0.8333, 0.4064], ["C", 0.0, 0.0, 0.4064], ["C", 0.1667, 0.3333, 0.4064], ["C", 0.3333, 0.6667, 0.4064], ["C", 0.3333, 0.1667, 0.4064], ["C", 0.5, 0.5, 0.4064], ["C", 0.6667, 0.8333, 0.4064], ["C", 0.5, 1.0, 0.4064], ["C", 0.6667, 0.3333, 0.4064], ["C", 0.8333, 0.6667, 0.4064], ["C", 0.8333, 0.1667, 0.4064], ["Si", 1.0, 0.5, 0.3664], ["Si", 0.1667, 0.8333, 0.3664], ["Si", 0.0, 0.0, 0.3664], ["Si", 0.1667, 0.3333, 0.3664], ["Si", 0.3333, 0.6667, 0.3664], ["Si", 0.3333, 0.1667, 0.3664], ["Si", 0.5, 0.5, 0.3664], ["Si", 0.6667, 0.8333, 0.3664], ["Si", 0.5, 1.0, 0.3664], ["Si", 0.6667, 0.3333, 0.3664], ["Si", 0.8333, 0.6667, 0.3664], ["Si", 0.8333, 0.1667, 0.3664], ["C", 0.1667, 0.6667, 0.3531], ["C", 0.3333, 0.0, 0.3531], ["C", 0.1667, 0.1667, 0.3531], ["C", 0.3333, 0.5, 0.3531], ["C", 0.5, 0.8333, 0.3531], ["C", 0.5, 0.3333, 0.3531], ["C", 0.6667, 0.6667, 0.3531], ["C", 0.8333, 0.0, 0.3531], ["C", 0.6667, 0.1667, 0.3531], ["C", 0.8333, 0.5, 0.3531], ["C", 0.0, 0.8333, 0.3531], ["C", 0.0, 0.3333, 0.3531], ["H", 0.1667, 0.6667, 0.3305], ["H", 0.3333, 0.0, 0.3305], ["H", 0.1667, 0.1667, 0.3305], ["H", 0.3333, 0.5, 0.3305], ["H", 0.5, 0.8333, 0.3305], ["H", 0.5, 0.3333, 0.3305], ["H", 0.6667, 0.6667, 0.3305], ["H", 0.8333, 0.0, 0.3305], ["H", 0.6667, 0.1667, 0.3305], ["H", 0.8333, 0.5, 0.3305], ["H", 0.0, 0.8333, 0.3305], ["H", 0.0, 0.3333, 0.3305], ["Si", 0.9994, 0.5004, 0.0011], ["Si", 0.1707, 0.834, 0.0004], ["Si", 0.0056, 0.0003, 0.9976], ["Si", 0.167, 0.3412, 0.9984], ["Si", 0.334, 0.6669, 0.0011], ["Si", 0.3339, 0.1699, 0.9994], ["Si", 0.504, 0.5002, 0.0001], ["Si", 0.666, 0.8319, 0.0007], ["Si", 0.5041, 0.0026, 0.9999], ["Si", 0.6676, 0.3321, 0.0004], ["Si", 0.8395, 0.6708, 0.0002], ["Si", 0.837, 0.1672, 0.0003], ["C", 0.1683, 0.6671, 0.0139], ["C", 0.3366, 0.003, 0.0125], ["C", 0.1666, 0.1707, 0.0116], ["C", 0.3372, 0.5015, 0.0127], ["C", 0.5008, 0.8345, 0.0135], ["C", 0.5017, 0.3339, 0.0133], ["C", 0.67, 0.6673, 0.0131], ["C", 0.8364, 0.9984, 0.012], ["C", 0.6695, 0.1672, 0.0135], ["C", 0.8328, 0.5013, 0.0131], ["C", 0.0044, 0.8359, 0.0132], ["C", 0.001, 0.3345, 0.0137], ["Si", 0.1669, 0.6667, 0.0535], ["Si", 0.3341, 0.0007, 0.0528], ["Si", 0.166, 0.1674, 0.0523], ["Si", 0.3338, 0.4997, 0.053], ["Si", 0.4999, 0.8336, 0.0534], ["Si", 0.5001, 0.3333, 0.0532], ["Si", 0.6673, 0.6665, 0.0532], ["Si", 0.8344, 0.9996, 0.0527], ["Si", 0.667, 0.1667, 0.0533], ["Si", 0.8329, 0.5001, 0.0532], ["Si", 0.0007, 0.8341, 0.0531], ["Si", 0.0003, 0.3333, 0.0532], ["C", 0.1667, 0.5, 0.0664], ["C", 0.3333, 0.8333, 0.0664], ["C", 0.1667, 1.0, 0.0664], ["C", 0.3333, 0.3333, 0.0664], ["C", 0.5, 0.6667, 0.0664], ["C", 0.5, 0.1667, 0.0664], ["C", 0.6667, 0.5, 0.0664], ["C", 0.8333, 0.8333, 0.0664], ["C", 0.6667, 1.0, 0.0664], ["C", 0.8333, 0.3333, 0.0664], ["C", 0.0, 0.6667, 0.0664], ["C", 0.0, 0.1667, 0.0664], ["Si", 0.1667, 0.5, 0.1065], ["Si", 0.3333, 0.8333, 0.1065], ["Si", 0.1667, 1.0, 0.1065], ["Si", 0.3333, 0.3333, 0.1065], ["Si", 0.5, 0.6667, 0.1065], ["Si", 0.5, 0.1667, 0.1065], ["Si", 0.6667, 0.5, 0.1065], ["Si", 0.8333, 0.8333, 0.1065], ["Si", 0.6667, 1.0, 0.1065], ["Si", 0.8333, 0.3333, 0.1065], ["Si", 0.0, 0.6667, 0.1065], ["Si", 0.0, 0.1667, 0.1065], ["C", 0.1667, 0.6667, 0.1198], ["C", 0.3333, 0.0, 0.1198], ["C", 0.1667, 0.1667, 0.1198], ["C", 0.3333, 0.5, 0.1198], ["C", 0.5, 0.8333, 0.1198], ["C", 0.5, 0.3333, 0.1198], ["C", 0.6667, 0.6667, 0.1198], ["C", 0.8333, 0.0, 0.1198], ["C", 0.6667, 0.1667, 0.1198], ["C", 0.8333, 0.5, 0.1198], ["C", 0.0, 0.8333, 0.1198], ["C", 0.0, 0.3333, 0.1198], ["Si", 0.1667, 0.6667, 0.1597], ["Si", 0.3333, 0.0, 0.1597], ["Si", 0.1667, 0.1667, 0.1597], ["Si", 0.3333, 0.5, 0.1597], ["Si", 0.5, 0.8333, 0.1597], ["Si", 0.5, 0.3333, 0.1597], ["Si", 0.6667, 0.6667, 0.1597], ["Si", 0.8333, 0.0, 0.1597], ["Si", 0.6667, 0.1667, 0.1597], ["Si", 0.8333, 0.5, 0.1597], ["Si", 0.0, 0.8333, 0.1597], ["Si", 0.0, 0.3333, 0.1597], ["C", 1.0, 0.5, 0.1729], ["C", 0.1667, 0.8333, 0.1729], ["C", 0.0, 0.0, 0.1729], ["C", 0.1667, 0.3333, 0.1729], ["C", 0.3333, 0.6667, 0.1729], ["C", 0.3333, 0.1667, 0.1729], ["C", 0.5, 0.5, 0.1729], ["C", 0.6667, 0.8333, 0.1729], ["C", 0.5, 1.0, 0.1729], ["C", 0.6667, 0.3333, 0.1729], ["C", 0.8333, 0.6667, 0.1729], ["C", 0.8333, 0.1667, 0.1729], ["Si", 1.0, 0.5, 0.2129], ["Si", 0.1667, 0.8333, 0.2129], ["Si", 0.0, 0.0, 0.2129], ["Si", 0.1667, 0.3333, 0.2129], ["Si", 0.3333, 0.6667, 0.2129], ["Si", 0.3333, 0.1667, 0.2129], ["Si", 0.5, 0.5, 0.2129], ["Si", 0.6667, 0.8333, 0.2129], ["Si", 0.5, 1.0, 0.2129], ["Si", 0.6667, 0.3333, 0.2129], ["Si", 0.8333, 0.6667, 0.2129], ["Si", 0.8333, 0.1667, 0.2129], ["C", 0.1667, 0.6667, 0.2262], ["C", 0.3333, 0.0, 0.2262], ["C", 0.1667, 0.1667, 0.2262], ["C", 0.3333, 0.5, 0.2262], ["C", 0.5, 0.8333, 0.2262], ["C", 0.5, 0.3333, 0.2262], ["C", 0.6667, 0.6667, 0.2262], ["C", 0.8333, 0.0, 0.2262], ["C", 0.6667, 0.1667, 0.2262], ["C", 0.8333, 0.5, 0.2262], ["C", 0.0, 0.8333, 0.2262], ["C", 0.0, 0.3333, 0.2262], ["H", 0.1667, 0.6667, 0.2489], ["H", 0.3333, 0.0, 0.2489], ["H", 0.1667, 0.1667, 0.2489], ["H", 0.3333, 0.5, 0.2489], ["H", 0.5, 0.8333, 0.2489], ["H", 0.5, 0.3333, 0.2489], ["H", 0.6667, 0.6667, 0.2489], ["H", 0.8333, 0.0, 0.2489], ["H", 0.6667, 0.1667, 0.2489], ["H", 0.8333, 0.5, 0.2489], ["H", 0.0, 0.8333, 0.2489], ["H", 0.0, 0.3333, 0.2489], ["O", 0.9984, 0.5042, 0.9671], ["Hf", 0.6314, 0.461, 0.6369], ["O", 0.5208, 0.5015, 0.9647], ["O", 0.5521, 0.1999, 0.9153], ["O", 0.7896, 0.3526, 0.7199], ["O", 0.4693, 0.5888, 0.7574], ["O", 0.3316, 0.6692, 0.9658], ["Hf", 0.6731, 0.0297, 0.7726], ["Ca", 0.6659, 0.5556, 0.7573], ["O", 0.6808, 0.3338, 0.6128], ["Hf", 0.2101, 0.7801, 0.887], ["Hf", 0.1725, 0.5594, 0.6998], ["Hf", 0.8821, 0.4252, 0.7596], ["O", 0.0197, 0.9927, 0.9625], ["O", 0.6577, 0.0069, 0.917], ["O", 0.7232, 0.0095, 0.7316], ["O", 0.3329, 0.7475, 0.8146], ["O", 0.6038, 0.8366, 0.6833], ["O", 0.7914, 0.4758, 0.6632], ["O", 0.4974, 0.2593, 0.6583], ["O", 0.651, 0.5002, 0.916], ["Ca", 0.0258, 0.7031, 0.6426], ["O", 0.2326, 0.5224, 0.7857], ["Hf", 0.8067, 0.929, 0.7035], ["O", 0.3368, 0.1838, 0.9651], ["O", 0.166, 0.3697, 0.9641], ["O", 0.991, 0.5031, 0.6148], ["Hf", 0.4864, 0.3188, 0.937], ["Hf", 0.3518, 0.0421, 0.6407], ["O", 0.3206, 0.6945, 0.7314], ["Hf", 0.8618, 0.3412, 0.6427], ["O", 0.8371, 0.2242, 0.7786], ["O", 0.5085, 0.0155, 0.6141], ["O", 0.8371, 0.1662, 0.9661], ["O", 0.6697, 0.3575, 0.7753], ["O", 0.2294, 0.3003, 0.6637], ["O", 0.0422, 0.6593, 0.9174], ["Hf", 0.6824, 0.6654, 0.9387], ["Hf", 0.5123, 0.6037, 0.6991], ["Ca", 0.4454, 0.167, 0.7634], ["Ca", 0.387, 0.1297, 0.8826], ["O", 0.1976, 0.8594, 0.6148], ["O", 0.6537, 0.8523, 0.6161], ["O", 0.4504, 0.1334, 0.7164], ["O", 0.7166, 0.1827, 0.6699], ["O", 0.3368, 0.2683, 0.9091], ["O", 0.1778, 0.9376, 0.9036], ["O", 0.1705, 0.0173, 0.6617], ["Hf", 0.3279, 0.4848, 0.6401], ["O", 0.0209, 0.3971, 0.671], ["O", 0.1453, 0.4161, 0.9071], ["Hf", 0.3988, 0.7234, 0.7724], ["O", 0.6597, 0.3187, 0.9654], ["O", 0.1703, 0.8315, 0.9659], ["O", 0.8606, 0.0329, 0.6636], ["Hf", 0.5115, 0.9006, 0.834], ["O", 0.5186, 0.0003, 0.9648], ["Ca", 0.9077, 0.2342, 0.7061], ["Hf", 0.1456, 0.5369, 0.9387], ["O", 0.3877, 0.9261, 0.8641], ["O", 0.807, 0.6388, 0.6155], ["O", 0.7359, 0.7264, 0.7147], ["O", 0.661, 0.8876, 0.8572], ["Hf", 0.9825, 0.3121, 0.8789], ["O", 0.8256, 0.1717, 0.616], ["O", 0.0964, 0.6392, 0.8579], ["Hf", 0.6103, 0.2858, 0.695], ["O", 0.5835, 0.4493, 0.7106], ["O", 0.8815, 0.3467, 0.9165], ["O", 0.3219, 0.6334, 0.6142], ["O", 0.0661, 0.4179, 0.7354], ["O", 0.5792, 0.7384, 0.9138], ["Hf", 0.6356, 0.9746, 0.6468], ["O", 0.4809, 0.4792, 0.6117], ["O", 0.2888, 0.2494, 0.7574], ["O", 0.8495, 0.688, 0.9648], ["Ca", 0.7615, 0.3066, 0.8175], ["O", 0.1579, 0.3179, 0.6144], ["Hf", 0.7543, 0.9211, 0.8938], ["O", 0.5871, 0.077, 0.8123], ["Ca", 0.8712, 0.6123, 0.7057], ["O", 0.5335, 0.5468, 0.6613], ["O", 0.0015, 0.9984, 0.6129], ["O", 0.8566, 0.8166, 0.9137], ["Ca", 0.8353, 0.5017, 0.8926], ["O", 0.4466, 0.9554, 0.6645], ["Hf", 0.1354, 0.5492, 0.8222], ["Hf", 0.7173, 0.2002, 0.938], ["O", 0.9645, 0.5018, 0.8006], ["O", 0.8224, 0.3346, 0.8622], ["Ca", 0.2561, 0.1905, 0.7039], ["O", 0.6444, 0.8107, 0.9658], ["O", 0.334, 0.1691, 0.6118], ["O", 0.3147, 0.7289, 0.9152], ["O", 0.3381, 0.6104, 0.6737], ["Ca", 0.126, 0.2035, 0.9305], ["Hf", 0.0396, 0.8364, 0.9371], ["Hf", 0.4942, 0.8317, 0.9397], ["O", 0.4671, 0.9493, 0.7607], ["Ca", 0.4574, 0.9173, 0.7103], ["O", 0.3122, 0.4391, 0.7126], ["Hf", 0.2573, 0.4107, 0.7526], ["Hf", 0.0687, 0.1213, 0.6462], ["O", 0.0931, 0.6806, 0.6885], ["O", 0.0999, 0.3774, 0.8434], ["O", 0.6, 0.8429, 0.7935], ["O", 0.9376, 0.1135, 0.8907], ["O", 0.8959, 0.61, 0.7508], ["O", 0.0098, 0.0787, 0.7107]]}, "definitions": "The barrier for holes is the channel's valence edge less the insulator's, and that for electrons is the insulator's conduction edge less the channel's. By our own rule, the glass's valence edge passes over one filled level for every 20 anions, which in oxides usually puts it 0.2 to 0.7 eV under the highest, and with nitrogen can put it further. Its conduction edge passes over up to as many empty levels that are spread over fewer than ten atoms.", "run_times": ["r²SCAN and HSE06 on the channel's crystal (8 atoms): 8 s on 16 vCPUs (Intel Xeon).", "melt, quench and vibrations of the glass with PET-MAD, 6 runs (100 atoms): 1,491 to 6,026 s each on 4 vCPUs (AMD EPYC).", "r²SCAN relaxation of the glass in the DFT code, 6 runs (100 atoms): 121 to 696 s each on 16 vCPUs (AMD EPYC).", "levels of the glass in the DFT code, once with HSE06 and twice with dielectric-dependent PBE0, 6 runs (100 atoms): 595 to 1,280 s each on 16 vCPUs (AMD EPYC, Intel Xeon).", "melt and quench of the insulator on the channel with PET-MAD, 10 runs (277 atoms): 657 to 1,411 s each on 16 vCPUs (AMD EPYC, Intel Xeon).", "r²SCAN relaxation of the stack in the DFT code, 10 runs (373 atoms): 231 to 548 s each on 16 vCPUs (AMD EPYC, Intel Xeon)."]}